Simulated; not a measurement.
{"property": "segregation of a dopant, solute or vacancy to a planar fault", "host": "Au", "host_structure": "fcc", "fault": "intrinsic stacking fault on (1 1 1)", "guest": "Ag on a site of Au", "series": ["Guests on sites of Au at the intrinsic stacking fault on (1 1 1) in fcc Au"], "definition": "A segregation energy is that of the cell with the guest at a site, less that with it at the reference, 13.1 Å from the fault's middle. A negative one means that the fault binds the guest.", "method": "r²SCAN in VASP 6.6.1, with plane waves and PAW, in a fixed periodic cell of 132 sites, in which the faults lie 26 Å apart and the guest 10.1 Å from its images. The learned potential PET-MAD, which knows no charge, relaxed 15 starts, with the guest or its neighbours pushed off each site. r²SCAN relaxed every atom, from each ideal site, with no shake to break a start's symmetry. It took the PAW files Au and Ag, and our own optimiser moved the atoms. Any Bader charges are critic2's, on VASP's grid, and any moments are within the PAW spheres. The plane waves had a cutoff of 350 eV, with Gaussian smearing of 0.2 eV, and energies are taken to zero width. It was relaxed on 4×4×1 k-points, and its energy is on 6×6×2. Each final structure was run with and without spin, on the coarser mesh, and the lower state kept. PBEsol and RPBE repeated the main sites as single points on r²SCAN's structures, at 350 and 350 eV. The structures were scaled by 0.989 for PBEsol and 1.017 for RPBE, which brings the pure host to that functional's own volume. There is no spin–orbit coupling, and no vibration or temperature. Neighbours are listed out to 3.56 Å, or to 1.22 times the nearest one's distance if that is more. The clean fault's and the perfect crystal's values are from smaller cells, with their own meshes and cutoffs.", "known_errors": "No segregation energy has been checked directly. The changes that they imply in an intrinsic fault's energy missed their check against four measured alloys of Cu and Ag, with 5 to 10% of solute: all fell, as measured, but the median error was 75% (8 mJ/m²), and the three of Cu fell too far. Wider or longer cells, or denser k-meshes, moved the energies of ten substitutional solutes in nonmagnetic elemental metals by 0.005 eV (5%) on average, and at most by 0.02. Larger cells weren't tried in compounds. A search with three times the starts and no symmetry changed one of 13 cases drawn at random, none of them an interstitial, by over 0.01 eV. That was Ni in TiN, by 0.06, which can leave its site in several directions. A metal's expansion is an estimate, corrected by the finer mesh's stress and a guessed stiffness, and can differ by 0.05 Å from its relaxed structure's. Any checks and tests that are quoted were made in another program, our DFT code, on like cells. On six nonmagnetic solutes in metals, the two programs' segregation energies differed on average by 0.005 eV (6%) in r²SCAN, and 0.006 (9%) in PBEsol and RPBE.", "segregation_energy_on_the_site_nearest_the_fault's_middle_eV": {"r2SCAN": 0.002, "PBEsol": 0.004, "RPBE": 0.0}, "agreement": "Every method is within 0.01 of zero.", "lowest_site_near_the_fault": {"height_ang": -3.59, "segregation_energy_eV": {"r2SCAN": -0.001, "PBEsol": 0.002, "RPBE": -0.001}}, "sites": [{"height_ang": -1.2, "segregation_energy_eV": {"r2SCAN": 0.002, "PBEsol": 0.004, "RPBE": 0.0}, "r2SCAN": {"without_the_guest": {"stacking": "hexagonal", "neighbours_ang": "6 Au at 2.918, 3 Au at 2.926, 3 Au at 2.936"}, "neighbours_ang": "6 Au at 2.913, 3 Au at 2.922, 3 Au at 2.929", "move_off_the_site_ang": 0.0, "bader_charge_e": 0.3, "segregation_on_the_coarser_mesh_eV": 0.001}}, {"height_ang": -3.59, "segregation_energy_eV": {"r2SCAN": -0.001, "PBEsol": 0.002, "RPBE": -0.001}, "r2SCAN": {"without_the_guest": {"stacking": "cubic", "neighbours_ang": "9 Au at 2.918, 3 Au at 2.926"}, "neighbours_ang": "9 Au at 2.913, 3 Au at 2.919", "move_off_the_site_ang": 0.0, "bader_charge_e": 0.3, "segregation_on_the_coarser_mesh_eV": -0.001}}, {"height_ang": -5.98, "segregation_energy_eV": {"r2SCAN": 0.0}, "r2SCAN": {"without_the_guest": {"stacking": "cubic", "neighbours_ang": "12 Au at 2.918"}, "neighbours_ang": "12 Au at 2.912", "move_off_the_site_ang": 0.0, "bader_charge_e": 0.3, "segregation_on_the_coarser_mesh_eV": 0.0}}, {"height_ang": -10.74, "segregation_energy_eV": {"r2SCAN": 0.0}, "r2SCAN": {"without_the_guest": {"stacking": "cubic", "neighbours_ang": "12 Au at 2.918"}, "neighbours_ang": "12 Au at 2.912", "move_off_the_site_ang": 0.0, "bader_charge_e": 0.3, "segregation_on_the_coarser_mesh_eV": 0.0}}, {"height_ang": -13.13, "role": "the reference", "stands_at_eV": 0.0, "r2SCAN": {"without_the_guest": {"stacking": "cubic", "neighbours_ang": "12 Au at 2.918"}, "neighbours_ang": "12 Au at 2.914", "move_off_the_site_ang": 0.0, "bader_charge_e": 0.3}}], "change_in_the_fault's_energy_for_each_percent_of_those_sites_mJ_per_m2": {"about": "It's an estimate for dilute guests spread at random, with no segregation. One part sums the energies on the 6 atomic planes of Au nearest the fault, and is uncertain by about 0.7, from the reference alone. The other is from the fault's own stress, as each per cent changes the lattice by −0.006%, taken as alike along all axes.", "r2SCAN": 0.0, "its_parts": {"from_the_sites": 0.1, "from_the_lattice": -0.1}}, "relaxation_volume_at_the_reference_from_the_cell's_pressure_r2SCAN_ang3": -0.3, "clean_fault_r2SCAN": {"energy_mJ_per_m2": 30.9, "expansion_along_the_normal_ang": 0.04, "volume_for_each_site_ang3": 17.6}, "perfect_crystal_r2SCAN": {"space_group": "Fm-3m (225)", "unstrained_cell_to_which_the_indices_refer": {"a_ang": 4.127, "b_ang": 4.127, "c_ang": 4.127, "alpha": 90.0, "beta": 90.0, "gamma": 90.0}, "bulk_modulus_at_fixed_shape_and_sites_GPa": 155}, "structures_r2SCAN": {"about": "The atoms are those nearest the guest, in Å from it, with z along the fault's normal.", "cell_ang": [[8.754, -5.054, 0.0], [0.0, 10.108, 0.0], [0.0, 0.0, 26.255]], "at_a_height_of_-1.2_ang": ["Ag 0.000 0.000 0.000", "Au 1.458 2.522 -0.004", "Au 2.913 0.001 -0.004", "Au -1.455 -2.523 -0.004", "Au 1.455 -2.523 -0.004", "Au -2.913 0.001 -0.004", "Au -1.458 2.522 -0.004", "Au 1.456 0.841 -2.390", "Au 0.000 -1.681 -2.390", "Au -1.456 0.841 -2.390", "Au 1.458 0.842 2.397", "Au 0.000 -1.684 2.397", "Au -1.458 0.842 2.397", "Au -2.913 -1.682 -2.392", "Au 2.913 -1.682 -2.392", "Au 0.000 3.364 -2.392", "Au -2.913 -1.682 2.399", "Au 2.913 -1.682 2.399", "Au 0.000 3.364 2.399", "Au 0.000 0.000 4.792", "Au -4.376 -2.526 -0.004", "Au 0.000 5.053 -0.004", "Au 4.376 -2.526 -0.004", "Au 1.457 -4.214 -2.396", "Au -2.920 3.369 -2.396", "Au 1.458 -4.214 2.402", "Au -2.920 3.370 2.402", "Au -1.458 -0.842 -4.777", "Au 0.000 1.684 -4.777", "Au 1.458 -0.842 -4.777"], "at_the_reference": ["Ag 0.000 0.000 0.000", "Au 1.457 0.841 -2.380", "Au 1.457 2.523 0.000", "Au 2.914 0.000 0.000", "Au -1.457 -0.841 2.380", "Au -1.457 -2.523 0.000", "Au 1.457 -0.841 2.380", "Au 0.000 -1.682 -2.380", "Au 1.457 -2.523 0.000", "Au -2.914 0.000 0.000", "Au 0.000 1.682 2.380", "Au -1.457 0.841 -2.380", "Au -1.457 2.523 0.000", "Au 2.915 1.683 2.381", "Au -2.915 -1.683 -2.381", "Au 0.000 -3.366 2.381", "Au 2.915 -1.683 -2.381", "Au -2.915 1.683 2.381", "Au 0.000 3.366 -2.381", "Au 1.459 0.842 4.765", "Au -4.377 -2.527 0.000", "Au -1.459 -0.842 -4.765", "Au 0.000 -1.684 4.765", "Au 1.459 -0.842 -4.765", "Au 0.000 5.054 0.000", "Au 2.919 -3.369 2.382", "Au 1.458 -4.212 -2.382", "Au -4.377 2.527 0.000", "Au -1.458 4.212 2.382", "Au -2.919 3.369 -2.382"]}, "run_times": ["r²SCAN relaxation of the perfect crystal, in VASP (1 atoms): 424 s on 16 vCPUs (AMD EPYC).", "r²SCAN relaxation of a fault, with single points of it and of the perfect crystal, in VASP (11 atoms): 1,993 s on 32 vCPUs (AMD EPYC).", "a search of a guest's sites and forms on the learned potential PET-MAD (132 atoms): 43 s on 16 vCPUs (AMD EPYC).", "r²SCAN runs of the wide cell without a guest, in VASP, 2 runs (132 atoms): 4,434 to 7,513 s each on 32 vCPUs (AMD EPYC).", "r²SCAN relaxation and single point of a guest at one site, in VASP, 5 runs (132 atoms): 4,989 to 6,919 s each on 32 vCPUs (AMD EPYC).", "PBEsol search for the perfect crystal's volume, in VASP (1 atoms): 59 s on 16 vCPUs (Intel Xeon).", "PBEsol single points on r²SCAN's structures, in VASP, 3 runs (132 atoms): 1,783 to 2,720 s each on 32 vCPUs (AMD EPYC, Intel Xeon).", "RPBE search for the perfect crystal's volume, in VASP (1 atoms): 77 s on 16 vCPUs (Intel Xeon).", "RPBE single points on r²SCAN's structures, in VASP, 3 runs (132 atoms): 3,539 to 4,225 s each on 32 vCPUs (AMD EPYC)."]}